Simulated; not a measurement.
{"formula": "Sr2ScF7", "space_group": "P2_1/c", "property": "electric field gradients and quadrupole couplings", "method": {"name": "r²SCAN", "program": "dft", "known_error": "In our tests on 74 crystals, 83 quadrupole couplings of various elements lay typically 10% from the measured ones, and within 25% four times in five, though small ones can be far off."}, "notes": ["The gradients are for atoms at rest. Vzz is the tensor's principal value of largest size. A coupling is the size of eQVzz/h, for the isotope's tabulated quadrupole moment Q (Stone, IAEA, INDC(NDS)-0833, 2021). A site's number counts its element's sites in the structure's order.", "The remaining notes are on the crystal's structure and ground state.", "The gap of a halide in r²SCAN is typically 25 to 35% too narrow, by our tests."], "caution": "Some of these results are doubtful; see the notes after them.", "values": {"sites": {"Sr1": {"Vzz_1e21_V_per_m2": -3.67, "asymmetry": 0.83, "isotope": "87Sr", "quadrupole_coupling_size_MHz": 27.1, "highest_NQR_line_MHz": 4.25}, "Sr2": {"Vzz_1e21_V_per_m2": -4.11, "asymmetry": 0.43, "isotope": "87Sr", "quadrupole_coupling_size_MHz": 30.3, "highest_NQR_line_MHz": 4.98}, "Sc": {"Vzz_1e21_V_per_m2": -1.85, "asymmetry": 0.72, "Vzz_axis": "at 43° to its shortest bond (to F)", "isotope": "45Sc", "quadrupole_coupling_size_MHz": 9.84, "highest_NQR_line_MHz": 1.99}, "F1": {"Vzz_1e21_V_per_m2": 3.02, "asymmetry": 0.62}, "F2": {"Vzz_1e21_V_per_m2": 2.94, "asymmetry": 0.6}, "F3": {"Vzz_1e21_V_per_m2": 3.25, "asymmetry": 0.9}, "F4": {"Vzz_1e21_V_per_m2": 3.47, "asymmetry": 0.98}, "F5": {"Vzz_1e21_V_per_m2": -4.11, "asymmetry": 0.95}, "F6": {"Vzz_1e21_V_per_m2": 2.64, "asymmetry": 0.8}, "F7": {"Vzz_1e21_V_per_m2": 2.51, "asymmetry": 0.98}}}, "structure": {"cell": {"a": 5.426, "b": 12.186, "c": 8.233, "beta": 90.52}, "sites": [["Sr", "4e", 0.2369, 0.0618, 0.3238], ["Sr", "4e", 0.2366, 0.7204, 0.4469], ["Sc", "4e", 0.2791, 0.1257, 0.7854], ["F", "4e", 0.0156, 0.2457, 0.3048], ["F", "4e", 0.0166, 0.1048, 0.5918], ["F", "4e", 0.2029, 0.5381, 0.2893], ["F", "4e", 0.2067, 0.138, 0.0275], ["F", "4e", 0.3808, 0.574, 0.6279], ["F", "4e", 0.4905, 0.2309, 0.2963], ["F", "4e", 0.4908, 0.1051, 0.5762]], "relaxed_in": "r²SCAN", "starting_structure": "a calculated one from the Materials Project"}, "ground_state": {"method": "r²SCAN", "program": "dft", "energy_above_hull_meV_per_atom": 0, "magnetic_order": "none"}, "notes_on_the_results": {"notes": ["Where the asymmetry is near 1, Vzz's sign and axis say little."]}, "run_times": {"this_property": ["r²SCAN single point with electric field gradients (40 atoms, 84 k-points): 15 s on 16 vCPUs (AMD EPYC)."]}}